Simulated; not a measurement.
{"formula": "LaAgOS", "space_group": "P4/nmm", "property": "point defect", "of": {"defect": "interstitial H"}, "method": {"name": "HSE06 supercell at one k-point, with the atoms held where r²SCAN left them after a search in PBEsol, and corrected for its size", "program": "VASP 6.6.1, with our DFT code for the band gap and the permittivities, and pydefect 0.10.1 for the correction", "known_error": "Hydrogen's levels were 0.09 eV from measured ones on average in eight semiconductors."}, "notes": ["Charges from +1 to −1 were calculated, in a supercell of 64 atoms whose images lie 11.5 Å apart. There, at one mean-value k-point, away from Γ, VASP relaxed twelve defect structures with PBEsol, and then, with r²SCAN, the best at each charge that the defect held. A relaxation stops, often at its first step in the second functional, once it is predicted to gain under 4 meV more in the first or 8 meV in the second, and that gain is counted. One that runs out of steps may have up to 50 meV left. The size correction (after Kumagai and Oba) uses a static permittivity of 16 to 32 by axis.", "Only its likeliest places were calculated, so a lower one may have been missed. Only the nearest neighbours are listed, so longer bonds may be left out.", "The remaining notes are on the crystal's structure and ground state.", "r²SCAN puts Cu's and Ag's filled d levels too high, so such a compound's gap is typically 0.6 to 1.1 eV too narrow, and can close."], "caution": "Some of these results are doubtful; see the notes after them.", "structure": {"origin_choice": 2, "cell": {"a": 4.069, "c": 9.1}, "sites": [["Ag", "2a", 0.75, 0.25, 0], ["La", "2c", 0.25, 0.25, 0.3646], ["O", "2b", 0.75, 0.25, 0.5], ["S", "2c", 0.25, 0.25, 0.8081]], "relaxed_in": "r²SCAN", "starting_structure": "a measured one from the Crystallography Open Database"}, "values": {"host_band_gap_eV": 2.38, "stable_charges": [1, -1], "transition_levels": [{"charges": "+1/-1", "above_valence_band_eV": 1.82, "below_conduction_band_eV": 0.55}]}, "ground_state": {"method": "r²SCAN", "program": "our DFT code", "energy_above_hull_meV_per_atom": 0, "magnetic_order": "none"}, "notes_on_the_results": {"notes": ["The perfect crystal gains by a distortion that a defect or a carrier set off in another calculation, so it is probably unstable at 0 K, and these numbers are for the undistorted form.", "VASP then ran HSE06 on three of the defect's structures and on the perfect cell, with the atoms held. Those are the states that were stable in r²SCAN or might become so, and the hybrid hasn't tested any other charge. The valence-band top is the perfect cell's highest level, moved by r²SCAN's step from its k-point to the true top, and the gap of 2.4 eV is HSE06's by our DFT code.", "As the Fermi level rises through the gap, the defect's charge goes from +1 to −1. (+1/−1) lies 1.82 eV above the valence-band top and 0.55 eV below the conduction-band bottom. It takes more than one electron at once (negative U), and there the charge 0 lies 0.55 eV higher by a hydrogen-like estimate.", "Counting from the valence-band top, the study from r²SCAN's energies, in the same gap, has (+1/−1) at 1.76 eV.", "At a charge of +1, it has 1 O at 0.98 Å. At a charge of −1, it has 3 Ag at 1.99 to 2.22 Å and 1 La at 2.38 Å.", "At a charge of +1 at least one starting structure didn't settle, or rearranged the whole cell, and is left out."]}, "run_times": {"this_property": ["Our DFT code, r²SCAN single point (8 atoms, 64 k-points): 6 s on 4 vCPUs (AMD EPYC).", "Our DFT code, HSE06 single point (8 atoms, 64 k-points): 19 s on 16 vCPUs (AMD EPYC).", "Our DFT code, r²SCAN single point with band energies (8 atoms, 128 k-points, bands at 4 k-points): 9 s on 4 vCPUs (AMD EPYC).", "Our DFT code, r²SCAN DFPT Γ-point phonons, permittivity and Born charges with their ground state (8 atoms, 100 k-points, further k-points of its own for the field's response): 22 s on 16 vCPUs (AMD EPYC).", "pydefect, finite-size charge corrections, 15 runs: 2 to 3 s each on 4 vCPUs, summing to 32 s.", "Its runs, timed or not, include those on the perfect crystal, and the semilocal search for the defect's structures."]}}